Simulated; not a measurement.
{"formula": "AgIrSbO6", "space_group": "P-31c", "property": "electric field gradients and quadrupole couplings", "method": {"name": "r²SCAN", "program": "dft", "known_error": "These runs use the DFT code's usual PAW data, as the ground state did."}, "notes": ["The gradients are for atoms at rest. Vzz is the tensor's principal value of largest size. A coupling is the size of eQVzz/h, for the isotope's tabulated quadrupole moment Q (Stone, IAEA, INDC(NDS)-0833, 2021).", "Spin–orbit coupling is left out, which can move the gradients at and beside Ir and Sb. In our tests it moved some heavy elements' by next to nothing, and Bi's in Bi₂Se₃ by over half.", "The gradient at Ir depends on how its open d shell is filled, which spin–orbit coupling, left out here, can change. In our tests on four salts of Fe with nearly degenerate d orbitals, the splittings were mostly 1.6 to 3 times too large.", "The remaining notes are on the crystal's structure and ground state.", "A non-collinear magnetic order, of which none was calculated, may be lower.", "Without a U, r²SCAN can turn an insulating oxide or halide with moments into a metal.", "The magnetic orders were compared without spin–orbit coupling, which is strong on Ir, and can change which is lowest.", "r²SCAN can give a metal moments that are too large, or that the real one lacks, and can choose the wrong order."], "caution": "Some of these results are doubtful; see the notes after them.", "structure": {"cell": {"a": 5.246, "c": 9.572}, "sites": [["Ag", "2b", 0, 0, 0], ["Ir", "2c", "1/3", "2/3", 0.25], ["Sb", "2d", "2/3", "1/3", 0.25], ["O", "12i", 0.0092, 0.3754, 0.1381]], "relaxed_in": "r²SCAN", "starting_structure": "a calculated one from the Alexandria database"}, "values": {"sites": {"Ag": {"Vzz_1e21_V_per_m2": 1.48, "asymmetry": 0.94}, "Ir": {"Vzz_1e21_V_per_m2": -4.97, "asymmetry": 0.54, "Vzz_axis": "at right angles to c", "isotope": "191Ir", "quadrupole_coupling_size_MHz": 98.1, "highest_NQR_line_MHz": 51.4}, "Sb": {"Vzz_1e21_V_per_m2": 6.97, "asymmetry": 0.12, "isotope": "121Sb", "quadrupole_coupling_size_MHz": 91.5, "highest_NQR_line_MHz": 27.4}, "O": {"Vzz_1e21_V_per_m2": -8.4, "asymmetry": 0.54, "isotope": "17O", "quadrupole_coupling_size_MHz": 5.2, "highest_NQR_line_MHz": 1.48}}}, "ground_state": {"method": "r²SCAN", "program": "dft", "energy_above_hull_meV_per_atom": 74, "magnetic_order": "antiferromagnetic"}, "notes_on_the_results": {"notes": ["By Löwdin's projections in the DFT code, Ir's d orbitals hold 6.66 electrons, and dxy + dx²−y² − (dxz + dyz)/2 − dz² is −0.03, with z along the axis of Vzz. These counts move charge from anions to cations, so they compare only between sites with like neighbours, and to about 0.03 electron. A positive imbalance makes Vzz more positive, but uneven p orbitals, which aren't counted, often outweigh it.", "The gradient at Ir is less sure than the known error says.", "At Ag, Sb and O, a coarser mesh of k-points may change the gradient by up to a quarter, or by 0.04 × 10²¹ V/m² where it is small.", "The gradients are those of the magnetic state, whose order, uneven filling of the orbitals or slight distortion can give a site a gradient or an asymmetry that the structure's symmetry forbids. Where it makes a site's atoms differ, the largest is given. Vzz runs from −8.40 to −7.82 at O. An NQR line leaves out the hyperfine field of that order, which would split it.", "Where the asymmetry is near 1, Vzz's sign and axis say little.", "The remaining notes are on the crystal's structure and ground state.", "In its magnetic order, a distortion strains the crystal by up to 0.3% and shifts atoms by up to 0.02 Å, which is averaged out in the structure that is given."]}, "run_times": {"this_property": ["r²SCAN single point with electric field gradients (36 atoms, 224 k-points, spin-polarised): 70 s on 16 vCPUs (Intel Xeon).", "r²SCAN single point with electric field gradients on a coarser k-mesh as a check (36 atoms, 128 k-points, spin-polarised): 59 s on 16 vCPUs (Intel Xeon).", "r²SCAN single point (36 atoms, 192 k-points, spin-polarised): 49 s on 16 vCPUs (AMD EPYC).", "Together these used 47 vCPU-minutes."]}}